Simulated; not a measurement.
{"formula": "TiAu4Zn5", "space_group": "P4/mmm", "property": "orbital make-up of the electronic states", "method": {"name": "r²SCAN, with Löwdin's projections of the states", "program": "our DFT code", "known_error": "In our tests on 61 crystals, our DFT code and VASP agreed within 0.05 eV on a centre and 1 point on a share nine times in ten, but another choice of orbitals often changes a share by 10 to 60% of itself, and typically moves a centre by 0.1 eV, or by 0.3 for an early metal's d and 0.7 for a metal's p."}, "notes": ["Our DFT code projects the states on free atoms' orbitals, made orthogonal by Löwdin's method, and our own script averages over energy, so counts and shares are approximate.", "A shell's centre is the mean energy of the middle 80% of its filled states, over all its element's atoms, and its marks are the means around their 10% and 90% points. Its count includes its share of the bonds, so a formally empty shell has one too.", "In our tests against measurement (in arXiv:1505.05245 and arXiv:2007.11150), r²SCAN put the d states of Zn and Cd 1.6 to 3.2 eV too high.", "Energies are from the Fermi level, and states are counted down to −12 eV, or −17 for Ti 3d and Zn 3d. A shell may have gaps between its marks, so its centre is a mean and needn't be a level. Weight in a distant band can pull a mark far out, and the centre too.", "Densities of states are of both spins, and are converged to about 5%, except beside narrow peaks and in dips. Those at the Fermi level are averaged over about 0.1 eV, so beside a steep edge they take in its tail.", "These states are calculated without spin–orbit coupling, which would split Au 5d.", "The remaining notes are on the crystal's structure and ground state.", "r²SCAN can give a metal moments that are too large, or that the real one lacks, and can choose the wrong order."], "caution": "Some of these results are doubtful; see the notes after them.", "structure": {"cell": {"a": 3.017, "c": 17.161}, "sites": [["Ti", "1a", 0, 0, 0], ["Au", "2g", 0, 0, 0.2009], ["Au", "2g", 0, 0, 0.4005], ["Zn", "1d", 0.5, 0.5, 0.5], ["Zn", "2h", 0.5, 0.5, 0.1037], ["Zn", "2h", 0.5, 0.5, 0.3002]], "relaxed_in": "r²SCAN", "starting_structure": "a calculated one from the Alexandria database"}, "values": {"filled_shells": {"Ti 3d": {"electrons_per_atom": 3.2, "centre_eV": -1.56, "lower_mark_eV": -4.3, "upper_mark_eV": -0.3}, "Au 5d": {"electrons_per_atom": 9.8, "centre_eV": -5.14, "lower_mark_eV": -7.2, "upper_mark_eV": -3.7}, "Zn 3d": {"electrons_per_atom": 10.0, "centre_eV": -7.78, "lower_mark_eV": -8.3, "upper_mark_eV": -6.8}}, "states_at_the_fermi_level_per_eV_per_atom": 0.28, "mean_states_per_eV_per_atom_in_ranges_from_the_fermi_level": {"−1.5 to 0 eV": 0.36, "−0.3 to 0 eV": 0.3, "0 to 0.3 eV": 0.29, "0 to 1.5 eV": 0.37}, "shares_at_the_fermi_level_percent": {"Ti 3d": 32, "Au 5d": 8, "Zn 3d": 1, "the rest": 60}, "states_at_the_fermi_level_per_eV_per_atom_of_its_element": {"Ti 3d": 0.88, "Au 5d": 0.054, "Zn 3d": 0.007}}, "ground_state": {"method": "r²SCAN", "program": "our DFT code", "energy_above_hull_meV_per_atom": 52, "magnetic_order": "ferromagnetic"}, "notes_on_the_results": {"notes": ["Within 1.5 eV of the Fermi level the density of states, per eV and atom and averaged over about 0.1 eV, is highest (0.57) at the upper end of that range. Within 1.5 eV of the Fermi level it is lowest (0.27) at +0.05 eV.", "The rest of the states lies in shells that aren't named, such as most elements' outer s, or in no orbital, as between the atoms. At the Fermi level it is so large that the named shells are a poor description. Most metals' empty p shells aren't projected on, so their neighbours' counts and shares take in part of that weight."]}, "run_times": {"this_property": ["Our DFT code, r²SCAN single point with density of states, 4 runs (10 atoms, 1,936-point k-mesh for the density of states, spin-polarised): from 48 s to 2.6 min (both of those: 1,296 k-points) on 16 vCPUs, summing to 6.0 min."]}}